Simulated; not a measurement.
{"formula": "Sr4AlNbO8", "space_group": "P2_1/c", "property": "point defect", "of": {"defect": "Nb on Al's site"}, "method": {"name": "HSE06 supercell at one k-point, with the atoms held where r²SCAN left them after a search in PBEsol, and corrected for its size", "program": "VASP 6.6.1, with our DFT code for the band gap and the permittivities, and pydefect 0.10.1 for the correction"}, "notes": ["Charges from +2 to 0 were calculated, in a supercell of 112 atoms whose images lie 9.2 Å apart. There, at one mean-value k-point, away from Γ, VASP relaxed eleven defect structures with PBEsol, and then, with r²SCAN, the best at each charge that the defect held. A relaxation stops, often at its first step in the second functional, once it is predicted to gain under 4 meV more in the first or 8 meV in the second, and that gain is counted. One that runs out of steps may have up to 50 meV left. The size correction (after Kumagai and Oba) uses a static permittivity of 16 to 43 by axis.", "The remaining notes are on the crystal's structure and ground state.", "In a wide-gap oxide of Ti, V, Nb, Ta, Mo or W, the gap in r²SCAN is typically 0 to 15% below the measured edge of absorption, by our tests."], "caution": "Some of these results are doubtful; see the notes after them.", "values": {"stable_charges": null, "transition_levels": null}, "structure": {"cell": {"a": 7.175, "b": 5.821, "c": 19.715, "beta": 97.55}, "sites": [["Sr", "4e", 0.0019, 0.2499, 0.3651], ["Sr", "4e", 0.2115, 0.2205, 0.5463], ["Sr", "4e", 0.3611, 0.7162, 0.7906], ["Sr", "4e", 0.4738, 0.7516, 0.0966], ["Al", "4e", 0.2321, 0.7163, 0.4428], ["Nb", "4e", 0.1609, 0.2406, 0.7111], ["O", "4e", 0.0026, 0.5108, 0.7442], ["O", "4e", 0.049, 0.7099, 0.8747], ["O", "4e", 0.1604, 0.699, 0.0219], ["O", "4e", 0.2526, 0.0844, 0.9431], ["O", "4e", 0.2885, 0.0333, 0.1617], ["O", "4e", 0.2964, 0.5097, 0.1786], ["O", "4e", 0.3212, 0.2239, 0.2948], ["O", "4e", 0.439, 0.6589, 0.9216]], "relaxed_in": "r²SCAN", "starting_structure": "a calculated one from the Materials Project"}, "ground_state": {"method": "r²SCAN", "program": "our DFT code", "energy_above_hull_meV_per_atom": 5, "magnetic_order": "none"}, "notes_on_the_results": {"notes": ["VASP then ran HSE06 on three of the defect's structures and on the perfect cell, with the atoms held. Those are the states that were stable in r²SCAN or might become so, with any other spin that lay lowest in PBEsol but that neither of the two could hold, and the hybrid hasn't tested any other charge. The valence-band top is the perfect cell's highest level, moved by r²SCAN's step from its k-point to the true top, and the gap of 4.6 eV is HSE06's by our DFT code.", "Its levels in HSE06 aren't settled, since not every run finished soundly.", "Counting from the valence-band top, the study from r²SCAN's energies, in the same gap, has (+2/+1) at 3.50 eV; (+1/0) not settled. That study's energy at a charge of +1 isn't plain r²SCAN's, whose self-interaction tends to spread a carrier. The trapped electron's energy is taken from its orbital, as calculated in the same structure without that carrier. Not all of that study's levels are settled.", "These further numbers aren't settled. By HSE06's own states, at +2 and +1, (+2/+1) lies 0.71 eV below the conduction-band bottom."], "on_the_method": {"known_error": "This sort of defect wasn't checked systematically, but donors' levels deeper than 0.1 eV were 0.3 eV from measured ones on average, and anion vacancies' 0.5 eV."}}, "run_times": {"this_property": ["Our DFT code, r²SCAN single point (56 atoms, 12 k-points): 9 s on 16 vCPUs (AMD EPYC).", "Our DFT code, HSE06 single point with band energies (56 atoms, 8 k-points, bands at 1 k-point): 3.5 min on 32 vCPUs (Intel Xeon).", "Our DFT code, r²SCAN single point with band energies (56 atoms, 24 k-points, bands at 4 k-points): 17 s on 16 vCPUs (AMD EPYC).", "Our DFT code, r²SCAN DFPT Γ-point phonons, permittivity and Born charges with their ground state (56 atoms, 12 k-points, further k-points of its own for the field's response): 4.1 min on 16 vCPUs (AMD EPYC).", "pydefect, finite-size charge corrections, 13 runs: 2 to 4 s each on 4 vCPUs, summing to 39 s.", "Its runs, timed or not, include those on the perfect crystal, and the semilocal search for the defect's structures."]}}